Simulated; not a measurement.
{"formula": "Cu3NbTe3Se", "space_group": "R3m", "property": "Raman spectrum", "method": {"name": "harmonic modes at Γ, from force constants by displacements in r²SCAN+rVV10, and Born charges and Raman tensors by perturbation theory in r²SCAN, with Placzek's formula for a powder's areas at 532 nm and 300 K, off resonance", "program": "The DFT code, with our own scripts for the modes, their symmetries and their areas", "known_error": "In our tests on 40 insulators, half of 110 measured Raman lines were met within 1.4%, and nine in ten within 7%; the line of largest area was the one that is measured strongest in 8 of 10 crystals (whose spectra we took from memory), and no efficiency was set against a measured one."}, "notes": ["Strongest means of largest area. Widths aren't calculated, and a narrow line may stand taller.", "Only a few kinds of bond are examined in naming a mode's motion, so it may also stretch others.", "Polar modes are given at their transverse frequencies, with only the Raman area that is scattered within about 15 cm⁻¹ of those. Their longitudinal and oblique waves scatter at other frequencies, and are left out of the lines, the total and the shares.", "Copper's filled 3d levels lie too high in r²SCAN, which often makes the gap far too narrow, so the electrons' response may be several times too large.", "Stability away from Γ wasn't calculated.", "The values leave out spin–orbit coupling.", "The remaining notes are on the crystal's structure and ground state.", "r²SCAN+rVV10 puts Cu's and Ag's filled d levels too high, so such a compound's gap is typically 0.6 to 1.1 eV too narrow, and can close."], "caution": "Some of these results are doubtful; see the notes after them.", "values": {"lines_allowed_by_symmetry": 12, "strongest_line_cm-1": 192, "strongest_line_percent_of_area": 57, "strongest_line_efficiency_1e-9_per_cm_per_sr": 9900, "total_efficiency_1e-9_per_cm_per_sr": 17000, "lines": [{"frequency_cm-1": 69, "symmetry": "E", "area_percent_of_strongest": 1, "kinetic_energy_and_motion": "Te 44%, Cu 44%"}, {"frequency_cm-1": 110, "symmetry": "E", "area_percent_of_strongest": 19, "kinetic_energy_and_motion": "Te 68%"}, {"frequency_cm-1": 113, "symmetry": "A1", "area_percent_of_strongest": 15, "kinetic_energy_and_motion": "Te 47%, Se 27%, Nb 21%"}, {"frequency_cm-1": 141, "symmetry": "A1", "area_percent_of_strongest": 2, "kinetic_energy_and_motion": "Cu 91%; stretches Cu–Se"}, {"frequency_cm-1": 142, "symmetry": "E", "area_percent_of_strongest": 27, "kinetic_energy_and_motion": "Te 68%, Se 16%"}, {"frequency_cm-1": 144, "symmetry": "E", "area_percent_of_strongest": 7, "kinetic_energy_and_motion": "Cu 81%"}, {"frequency_cm-1": 169, "symmetry": "E", "area_percent_of_strongest": "<1", "kinetic_energy_and_motion": "Cu 59%, Te 27%"}, {"frequency_cm-1": 170, "symmetry": "A1", "area_percent_of_strongest": 1, "kinetic_energy_and_motion": "Cu 71%, Te 28%"}, {"frequency_cm-1": 183, "symmetry": "E", "area_percent_of_strongest": 1, "kinetic_energy_and_motion": "Cu 56%, Se 38%; stretches Cu–Se"}, {"frequency_cm-1": 192, "symmetry": "A1", "area_percent_of_strongest": 100, "kinetic_energy_and_motion": "Te 71%, Se 23%"}, {"frequency_cm-1": 268, "symmetry": "E", "area_percent_of_strongest": "<1", "kinetic_energy_and_motion": "Nb 65%, Te 29%"}, {"frequency_cm-1": 300, "symmetry": "A1", "area_percent_of_strongest": 1, "kinetic_energy_and_motion": "Nb 53%, Se 40%; stretches Nb–Se"}], "optical_modes_by_where_symmetry_allows_them": {"Raman and infrared": "5A1 + 7E", "neither Raman nor infrared": "2A2"}, "mean_electronic_permittivity": 8.87}, "structure": {"cell": {"a": 8.211, "c": 10.215}, "sites": [["Cu", "9b", 0.1641, 0.8359, 0], ["Nb", "3a", 0, 0, 0.1675], ["Te", "9b", 0.1757, 0.8243, 0.2538], ["Se", "3a", 0, 0, 0.9278]], "relaxed_in": "r²SCAN+rVV10", "starting_structure": "a calculated one from the Open Quantum Materials Database"}, "ground_state": {"method": "r²SCAN+rVV10", "program": "dft", "energy_above_hull_meV_per_atom": 2, "magnetic_order": "none"}, "notes_on_the_results": {"notes": ["In the vibration at 192 cm⁻¹, with the largest move of an atom taken as 0.1 Å, the first-order changes of length include +0.06 Å for Nb–Se (2.45 Å long), +0.02 to +0.04 Å for Cu–Te (2.58 to 2.60 Å long) and +0.09 Å for Nb–Te (2.65 Å long).", "With a least direct gap of only 1.57 eV in r²SCAN+rVV10, the Raman strengths are rough, and in our test a gap of 1.2 eV gave ZnO the wrong strongest line. They grow fast as a gap narrows, so any error in the gap shows in them, and a laser of 2.33 eV that is near the real gap, or above it, gives other strengths, by resonance."]}, "run_times": {"this_property": ["r²SCAN+rVV10 finite-difference Γ-point phonons with their ground state (8 atoms, 108 k-points): 52 s on 16 vCPUs (AMD EPYC).", "r²SCAN DFPT permittivity and Born charges with their ground state (8 atoms, 108 k-points, further k-points of its own for the field's response): 23 s on 16 vCPUs (AMD EPYC).", "r²SCAN DFPT Raman tensors and χ⁽²⁾ with their ground state (8 atoms, 4×4×4 k-mesh, 7×7×7 k-mesh for the density and further k-points of its own for the field's response): 2.5 min on 16 vCPUs (AMD EPYC).", "Together these used 59 vCPU-minutes."]}}